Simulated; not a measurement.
{"title": "First ligand exchange, on β-Si₃N₄(0001) with 6.0 NH₂ and 6.0 NH per nm²: HfCp(NMe₂)₃ binds at N–H and loses Cp as CpH", "sort": "first ligand exchange", "process": "Steps of this sort occur in a precursor's half-cycle of atomic layer deposition. These molecules and this surface are one of many combinations that were calculated for comparison, and need not be a working process.", "equation": "N–H* + HfCp(NMe₂)₃ → N–Hf(NMe₂)₃* + CpH", "notation": "A star marks what is bound to the surface. Cp is cyclopentadienyl and NMe₂ is dimethylamido.", "surface": "β-Si₃N₄(0001) with 6.0 NH₂ and 6.0 NH per nm²", "molecules": ["HfCp(NMe₂)₃, (cyclopentadienyl)tris(dimethylamido)hafnium", "CpH, cyclopentadiene"], "series": [{"series": "on several surfaces: HfCp(NMe₂)₃ binds at X–H and loses Cp as CpH", "what_changes": "the surface", "here": "β-Si₃N₄(0001) with 6.0 NH₂ and 6.0 NH per nm²"}, {"series": "on β-Si₃N₄(0001) with 6.0 NH₂ and 6.0 NH per nm²: M(C₅H₅)(NMe₂)₃ binds at N–H and loses Cp as CpH", "what_changes": "the central atom M", "here": "Hf"}, {"series": "on β-Si₃N₄(0001) with 6.0 NH₂ and 6.0 NH per nm²: HfCp(NMe₂)₃ binds at N–H and loses L as HL", "what_changes": "which ligand L reacts", "here": "Cp"}], "method": {"slab": "The slab was cut from the bulk crystal, with five atomic planes. Its lowest layers are held at the bulk's places, and their cut bonds are capped with H. Its top was annealed with the learned potential PET-MAD-S 1.6, and r²SCAN+rVV10 then chose among several forms. The cell has r²SCAN+rVV10's own lattice constants. The crystal's own narrow channels run straight through the slab, to its held back. For this record DFT relaxed all but the 60 held atoms of the slab's 159 (Si₄₅N₆₉H₄₅), in a periodic cell of 13.16 by 13.16 Å at 120° (1.50 nm²) that is 30 Å high.", "dft": "Plane-wave PAW DFT in our DFT code, with a cutoff of 510 eV (around which the plane waves fade out), the Γ point alone, Gaussian smearing of 0.01 eV and a dipole correction. Each gas is one molecule in a box, at the same cutoff. Structures were converged on r²SCAN+rVV10's own forces, to 0.03 eV/Å unless a doubt says otherwise, by our optimiser, in which a learned potential only chooses the next point. Each energy is then a single point with a search for lower electronic states, magnetic ones included. The values in HSE06-D3(BJ), rev-vdW-DF2, RPBE and ωB97M-V are such single points on r²SCAN+rVV10's structures, and not those methods' own minima or saddles. RPBE has no dispersion term, so can put a state that dispersion binds, as it does a large adsorbed molecule, far too high.", "search": "Paths were searched with the potential PET-MAD (PET-MAD-S 1.6, learned from r²SCAN without spin), with D3(BJ) added. From 18 choices of reacting atoms it relaxed 206 poses with the bonds half made, tried to climb from 32 of them to saddles, and drove the bonds from 20 other starts, and found 36 paths, repeats included. The choices were of these sorts: at an NH₂ bonded to one Si, with that group's own hydrogen; at an NH bonded to two Si, with that group's own hydrogen; at an NH₂ bonded to one Si, with the proton of a neighbour, an NH bonded to two Si; at an NH bonded to two Si, with the proton of a neighbour, an NH₂ bonded to one Si; at an NH bonded to two Si, with that group's own hydrogen, from a start that also touches an NH₂ bonded to one Si; at an NH₂ bonded to one Si, with that group's own hydrogen, from a start that also touches an NH bonded to two Si; at an NH₂ bonded to one Si, with that group's own hydrogen, from a start that also touches an NH₂ bonded to one Si. A second learned potential made 181 further searches for saddles and relaxed 200 poses of the adsorbed gas. The path that is given began as the second potential's proposal. 10 of the lowest paths were then tried in DFT. The record gives one that runs downhill from the gas if there is one, and otherwise the lowest, preferring those without side reactions. Each saddle has a negative curvature in DFT, and was followed down on both sides. A lower path, or another reaction altogether, may exist. Any barrier between the gas and the path's start wasn't searched for in DFT.", "zero_point_terms": "They are harmonic, from the vibrations of 15 atoms at and around the reacting bonds, with all the others held. Each is for r²SCAN+rVV10's own states, and needn't suit a method whose value is between others. None is given for a value whose free molecule isn't wholly among those atoms.", "warnings": "The optimiser's points go through the program's interface for dynamics, which can warn of a trajectory's energy whenever the search jumps to an unrelated structure. A real change of electronic state at a given structure shows against its single point, and is then listed as a doubt."}, "known_errors": ["This sort of step missed our check against measurements. Against 4 measured apparent activation energies, of silanes with silica's OH and of water with Al–CH₃, with zero-point terms added, r²SCAN+rVV10 was off by 0.27 eV on average (31% of their mean size), and too low in 2. On the same structures the error was 0.26 eV (30%) in HSE06-D3(BJ), 0.28 eV (33%) in rev-vdW-DF2, 0.48 eV (56%) in RPBE. Of 5 differences over 0.3 eV between those cases, r²SCAN+rVV10 had the right sign in 3, and was off by 0.45 eV (55%) on average. One reference was measured in supercritical CO₂, and one is our slope through two measured rates. No barrier of a metal precursor, or on a nitride, was checked. As a rough test of energies, one molecule's ligand exchanges in r²SCAN+rVV10 released this share of a whole cycle's measured heat, which includes the film's condensation: 72% for Al₂O₃.", "In 97 random steps of this kind, searched with one potential, a second search with twice the tries found a path more than 0.1 eV lower, or one with no barrier, in 16, where barriers averaged 0.9 eV. Three slower ones hadn't ended, and neither search can find a mechanism that wasn't among its routes.", "On our structures, mostly of non-metals, VASP's single points repeated 133 of r²SCAN+rVV10's barriers to 0.008 eV on average (1% of their mean size), and 159 reaction energies to 0.012 eV (1%). A finer k-mesh moved such values by under 0.01 eV on average (under 1%), and by 0.17 eV at most.", "Energies are electronic ones, extrapolated to no smearing, with no zero-point, thermal or entropy terms and no spin–orbit coupling. They hold for this slab and coverage, and the slab's size wasn't varied for this case."], "doubts": ["Some of these results are doubtful; see the notes after them."], "reacting_bonds": {"site_and_mechanism": "at an NH₂ bonded to one Si, with that group's own hydrogen", "bonds_to_form": ["H137–C162", "Hf160–N134"], "bonds_to_break": ["N134–H137"], "bonds_free_to_break_or_stay": ["Hf160–C161", "Hf160–C162", "Hf160–C163", "Hf160–C164", "Hf160–C165"]}, "outcome": "One saddle was found on the path.", "values": [{"quantity": "barrier", "definition": "The energy of the saddle less that of the adsorbed complex. The path itself starts 1.09 eV above the latter, and no barrier between those two was calculated.", "eV": {"r²SCAN+rVV10": 2.18, "HSE06-D3(BJ)": 2.13, "rev-vdW-DF2": 2.14, "RPBE": 2.65, "ωB97M-V": 2.41}, "agreement": "The slab's 4 methods with dispersion span 0.28 eV, or 13% of r²SCAN+rVV10's value.", "zero_point_term_to_add_eV": {"r²SCAN+rVV10": -0.16}}, {"quantity": "saddle's energy from the gas", "definition": "The energy of the saddle less that of the reactants apart. It's negative where the saddle lies below the gas's level.", "eV": {"r²SCAN+rVV10": 1.29, "HSE06-D3(BJ)": 1.21, "rev-vdW-DF2": 1.4, "RPBE": 3.22, "ωB97M-V": 1.48}, "agreement": "The slab's 4 methods with dispersion agree on the sign, and span 0.27 eV, or 21% of r²SCAN+rVV10's value. RPBE, without dispersion, has the same sign as r²SCAN+rVV10."}, {"quantity": "reverse barrier", "definition": "The energy of the saddle less that of the path's end.", "eV": {"r²SCAN+rVV10": 1.28, "HSE06-D3(BJ)": 1.47, "rev-vdW-DF2": 1.34, "RPBE": 2.04, "ωB97M-V": 1.57}, "agreement": "The slab's 4 methods with dispersion span 0.29 eV, or 23% of r²SCAN+rVV10's value.", "zero_point_term_to_add_eV": {"r²SCAN+rVV10": -0.11}}, {"quantity": "largest rise", "definition": "Each method's own largest rise from one state to a later one, between the reactants and the products, among the states that it calculated. In r²SCAN+rVV10 it's from the adsorbed complex to the saddle.", "eV": {"r²SCAN+rVV10": 2.18, "HSE06-D3(BJ)": 2.13, "rev-vdW-DF2": 2.14, "RPBE": 3.22, "ωB97M-V": 2.41}, "agreement": "The slab's 4 methods with dispersion span 0.28 eV, or 13% of r²SCAN+rVV10's value.", "zero_point_term_to_add_eV": {"r²SCAN+rVV10": -0.16}}, {"quantity": "adsorption energy", "definition": "The energy of the adsorbed complex less that of the reactants apart. It's negative where the gas binds, before it reacts. Places near the reacting sites were searched, and DFT also began from the lowest pose of a separate search over the whole face.", "eV": {"r²SCAN+rVV10": -0.89, "HSE06-D3(BJ)": -0.92, "rev-vdW-DF2": -0.74, "RPBE": 0.56, "ωB97M-V": -0.93}, "agreement": "The slab's 4 methods with dispersion agree on the sign, and span 0.19 eV, or 21% of r²SCAN+rVV10's value. RPBE, without dispersion, has the opposite sign to r²SCAN+rVV10."}, {"quantity": "reaction energy", "definition": "The energy of the products apart less that of the reactants apart. It's negative where the step releases energy. The surface after was relaxed from this path's end, and may not be in its lowest form.", "eV": {"r²SCAN+rVV10": 0.42, "HSE06-D3(BJ)": 0.17, "rev-vdW-DF2": 0.39, "RPBE": 0.87, "ωB97M-V": 0.35}, "agreement": "The slab's 4 methods with dispersion agree on the sign, and span 0.25 eV, or 60% of r²SCAN+rVV10's value. RPBE, without dispersion, has the same sign as r²SCAN+rVV10."}, {"quantity": "reaction energy to the lowest product found", "definition": "The same equation's energy, to the lowest product of a separate search over sites and conformers, which a learned potential proposed and DFT relaxed. No path to that product was calculated. This case's series take this value. Its route or site, before it relaxed: at an NH₂ bonded to one Si, with that group's own hydrogen, from a start that also touches an NH bonded to two Si. In it N99 is bonded to H132, Si85 and Si72; N151 is bonded to H157, Si91 and Hf160; Hf160 is bonded to N172, N181, N190, N151 and N133. It's the lower of the two in r²SCAN+rVV10, but in RPBE the product of the plain reaction energy lies lower.", "eV": {"r²SCAN+rVV10": 0.24, "HSE06-D3(BJ)": 0.09, "rev-vdW-DF2": 0.29, "RPBE": 1.12, "ωB97M-V": 0.13}, "agreement": "The slab's 4 methods with dispersion agree on the sign, and span 0.20 eV, or 83% of r²SCAN+rVV10's value. RPBE, without dispersion, has the same sign as r²SCAN+rVV10."}, {"quantity": "reaction energy before anything leaves", "definition": "The energy of the path's end less that of the reactants apart.", "eV": {"r²SCAN+rVV10": 0.01, "HSE06-D3(BJ)": -0.26, "rev-vdW-DF2": 0.06, "RPBE": 1.18, "ωB97M-V": -0.09}, "agreement": "The slab's 4 methods with dispersion disagree on the sign, and span 0.32 eV."}, {"quantity": "desorption energy of what leaves", "definition": "The energy of the products apart less that of the path's end. It includes the surface's relaxation afterwards, and no barrier to it was searched for.", "eV": {"r²SCAN+rVV10": 0.41, "HSE06-D3(BJ)": 0.43, "rev-vdW-DF2": 0.34, "RPBE": -0.31, "ωB97M-V": 0.44}, "agreement": "The slab's 4 methods with dispersion agree on the sign, and span 0.10 eV, or 24% of r²SCAN+rVV10's value. RPBE, without dispersion, has the opposite sign to r²SCAN+rVV10.", "zero_point_term_to_add_eV": {"r²SCAN+rVV10": -0.03}}], "rate_constants": {"about": "log₁₀ of rates in s⁻¹ over one saddle at one site, by harmonic transition-state theory. Each takes its method's energies, and r²SCAN+rVV10's quantum vibrations of the atoms that the zero-point terms cover, with those under 50 cm⁻¹ raised to that. The spread is that of the methods with dispersion. It isn't the whole error, since tunnelling, other paths, anharmonic motion and the other atoms' entropy are left out. None is given where a barrier is too low for the theory, or from a molecule that the method binds by under 3kT. They haven't been checked against measurements, and aren't rates of growth or etching.", "tables": [{"of": "From the adsorbed complex over the saddle. The molecule can desorb instead, so this doesn't rank gases by how readily they react.", "rates": [{"celsius": 100, "log10_per_second": {"r²SCAN+rVV10": -14.8, "HSE06-D3(BJ)": -14.1, "rev-vdW-DF2": -14.2, "RPBE": null, "ωB97M-V": -17.9}, "spread_in_decades": 3.8}, {"celsius": 200, "log10_per_second": {"r²SCAN+rVV10": -9.0, "HSE06-D3(BJ)": -8.5, "rev-vdW-DF2": -8.5, "RPBE": null, "ωB97M-V": -11.4}, "spread_in_decades": 2.9}, {"celsius": 300, "log10_per_second": {"r²SCAN+rVV10": -5.2, "HSE06-D3(BJ)": -4.8, "rev-vdW-DF2": -4.8, "RPBE": null, "ωB97M-V": -7.2}, "spread_in_decades": 2.4}, {"celsius": 400, "log10_per_second": {"r²SCAN+rVV10": -2.6, "HSE06-D3(BJ)": -2.2, "rev-vdW-DF2": -2.2, "RPBE": null, "ωB97M-V": -4.3}, "spread_in_decades": 2.1}]}, {"of": "Backwards from the path's end over the saddle. The molecule can desorb instead, so this doesn't rank gases by how readily they react.", "rates": [{"celsius": 100, "log10_per_second": {"r²SCAN+rVV10": -4.2, "HSE06-D3(BJ)": -6.6, "rev-vdW-DF2": -4.9, "RPBE": null, "ωB97M-V": -8.1}, "spread_in_decades": 3.9}, {"celsius": 200, "log10_per_second": {"r²SCAN+rVV10": -0.8, "HSE06-D3(BJ)": -2.7, "rev-vdW-DF2": -1.4, "RPBE": null, "ωB97M-V": -3.9}, "spread_in_decades": 3.1}, {"celsius": 300, "log10_per_second": {"r²SCAN+rVV10": 1.4, "HSE06-D3(BJ)": -0.2, "rev-vdW-DF2": 0.9, "RPBE": null, "ωB97M-V": -1.2}, "spread_in_decades": 2.6}, {"celsius": 400, "log10_per_second": {"r²SCAN+rVV10": 2.9, "HSE06-D3(BJ)": 1.6, "rev-vdW-DF2": 2.5, "RPBE": null, "ωB97M-V": 0.8}, "spread_in_decades": 2.1}]}]}, "states": {"about": "All of these are r²SCAN+rVV10's, unless a key names another method. An atom's number is its place in the cell, and a bonded neighbour is any atom within about 1.3 times the sum of the covalent radii, which at a saddle can be a mere contact. Energies count from the surface before the step, with any arriving gas far away. An imaginary wavenumber is from DFT's curvature along a direction that the optimiser's model gave, so its size is a lower limit. Stiff vibrations are the harmonic ones above 1300 cm⁻¹, of the atoms around the reacting bonds alone. A slab's gap and edges are those of the whole thin slab at its k-points, surface states and underside included, so they aren't the material's own. Where a molecule has no bound empty level, its LUMO is a state of its box. The dipole is the whole cell's, and is positive where its positive end is on top.", "in_order": [{"state": "the surface before the step", "is": "a minimum", "lengths_Å": {"N134–H137": 1.01}, "stiff_vibrations_per_cm": [1536, 3524, 3626], "bonded_neighbours_Å": {"N134": "H140 1.01, H137 1.01, Si86 1.73", "H137": "N134 1.01"}, "bader_charges_e": {"N134": -1.57, "H137": 0.36}, "gap_eV": {"r²SCAN+rVV10": 3.73, "HSE06-D3(BJ)": 4.21}, "band_edges_from_the_vacuum_eV": {"r²SCAN+rVV10": {"highest_filled": -4.25, "lowest_empty": -0.52}, "HSE06-D3(BJ)": {"highest_filled": -4.84, "lowest_empty": -0.63}}, "dipole_e_Å": 0.76}, {"state": "the arriving gas", "is": "a molecule of HfC₁₁H₂₃N₃", "lengths_Å": {"Hf160–C161": 2.56, "Hf160–C162": 2.56, "Hf160–C163": 2.53, "Hf160–C164": 2.51, "Hf160–C165": 2.54}, "bonded_neighbours_Å": {"Hf160": "N190 2.04, N172 2.04, N181 2.05, C164 2.51, C163 2.53, C165 2.54, C161 2.56, C162 2.56", "C161": "H166 1.08, C165 1.41, C162 1.42, Hf160 2.56", "C162": "H167 1.08, C163 1.41, C161 1.42, Hf160 2.56", "C163": "H168 1.08, C162 1.41, C164 1.42, Hf160 2.53", "C164": "H169 1.08, C165 1.41, C163 1.42, Hf160 2.51", "C165": "H170 1.08, C161 1.41, C164 1.41, Hf160 2.54"}, "bader_charges_e": {"Hf160": 2.35, "C161": -0.16, "C162": -0.15, "C163": -0.15, "C164": -0.17, "C165": -0.15}, "homo_lumo_gap_eV": {"r²SCAN+rVV10": 3.83, "HSE06-D3(BJ)": 4.6}}, {"state": "the adsorbed complex", "is": "a minimum off the path, the lowest that was found with the gas whole, which may lie at another site", "energy_eV": -0.89, "lengths_Å": {"Hf160–C161": 2.55, "Hf160–C162": 2.55, "Hf160–C163": 2.55, "Hf160–C164": 2.55, "Hf160–C165": 2.55, "N181–H136": 2.31, "N190–H146": 2.32}, "bonded_neighbours_Å": {"H136": "N133 1.01", "H146": "N142 1.01", "Hf160": "N172 2.04, N181 2.05, N190 2.05, C164 2.55, C162 2.55, C163 2.55, C165 2.55, C161 2.55", "C161": "H166 1.08, C165 1.41, C162 1.41, Hf160 2.55", "C162": "H167 1.08, C161 1.41, C163 1.42, Hf160 2.55", "C163": "H168 1.08, C164 1.41, C162 1.42, Hf160 2.55", "C164": "H169 1.08, C163 1.41, C165 1.42, Hf160 2.55", "C165": "H170 1.08, C161 1.41, C164 1.42, Hf160 2.55", "N181": "C182 1.45, C180 1.45, Hf160 2.05", "N190": "C191 1.45, C189 1.45, Hf160 2.05"}, "bader_charges_e": {"H136": 0.39, "H146": 0.39, "Hf160": 2.35, "C161": -0.14, "C162": -0.17, "C163": -0.15, "C164": -0.16, "C165": -0.16, "N181": -1.25, "N190": -1.25, "sum over the atoms from the gas": 0.01}, "gap_eV": {"r²SCAN+rVV10": 3.38, "HSE06-D3(BJ)": 3.86}, "dipole_e_Å": 0.82}, {"state": "the path's start", "is": "a minimum", "energy_eV": 0.2, "lengths_Å": {"H137–C162": 2.44, "Hf160–N134": 2.35, "N134–H137": 1.02, "Hf160–C161": 3.02, "Hf160–C162": 2.51, "Hf160–C163": 3.19, "Hf160–C164": 3.88, "Hf160–C165": 3.8}, "bonded_neighbours_Å": {"N134": "H137 1.02, H140 1.03, Si86 1.79, Hf160 2.35", "H137": "N134 1.02", "Hf160": "N190 2.01, N181 2.05, N172 2.09, N134 2.35, C162 2.51", "C161": "H166 1.08, C165 1.40, C162 1.43", "C162": "H167 1.09, C163 1.43, C161 1.43, Hf160 2.51", "C163": "H168 1.08, C164 1.39, C162 1.43", "C164": "H169 1.08, C163 1.39, C165 1.41", "C165": "H170 1.08, C161 1.40, C164 1.41"}, "bader_charges_e": {"N134": -1.6, "H137": 0.4, "Hf160": 2.42, "C161": -0.15, "C162": -0.31, "C163": -0.08, "C164": -0.06, "C165": -0.08, "sum over the atoms from the gas": -0.07}, "gap_eV": {"r²SCAN+rVV10": 3.62, "HSE06-D3(BJ)": 4.07}, "dipole_e_Å": 0.09}, {"state": "the saddle", "is": "a saddle", "energy_eV": 1.29, "lengths_Å": {"H137–C162": 1.39, "Hf160–N134": 2.2, "N134–H137": 1.39, "Hf160–C161": 3.7, "Hf160–C162": 2.87, "Hf160–C163": 3.08, "Hf160–C164": 3.88, "Hf160–C165": 4.18}, "angles_deg": {"N134–H137–C162": 175, "Hf160–C162–H137": 48, "H137–N134–Hf160": 71, "C161–Hf160–N134": 61, "C162–Hf160–N134": 65, "C163–Hf160–N134": 93, "C164–Hf160–N134": 96, "C165–Hf160–N134": 78}, "imaginary_wavenumber_per_cm": 1253, "bonded_neighbours_Å": {"N134": "H140 1.03, Si86 1.76, Hf160 2.20", "H137": "C162 1.39, Hf160 2.19", "Hf160": "N190 2.01, N181 2.05, N172 2.06, N134 2.20, H137 2.19, C162 2.87", "C161": "H166 1.08, C165 1.37, C162 1.46", "C162": "H167 1.10, H137 1.39, C161 1.46, C163 1.47, Hf160 2.87", "C163": "H168 1.08, C164 1.37, C162 1.47", "C164": "H169 1.08, C163 1.37, C165 1.43", "C165": "H170 1.08, C161 1.37, C164 1.43"}, "bader_charges_e": {"N134": -1.73, "H137": 0.31, "Hf160": 2.42, "C161": -0.07, "C162": -0.31, "C163": -0.1, "C164": -0.05, "C165": -0.06}, "gap_eV": {"r²SCAN+rVV10": 3.66, "HSE06-D3(BJ)": 4.16}, "dipole_e_Å": 0.33}, {"state": "the path's end", "is": "a minimum", "energy_eV": 0.01, "lengths_Å": {"H137–C162": 1.1, "Hf160–N134": 2.05, "N134–H137": 4.65, "Hf160–C161": 5.54, "Hf160–C162": 4.94, "Hf160–C163": 5.8, "Hf160–C164": 6.62, "Hf160–C165": 6.48}, "bonded_neighbours_Å": {"N134": "H140 1.03, Si86 1.72, Hf160 2.05", "H137": "C162 1.10", "Hf160": "N190 2.03, N172 2.04, N134 2.05, N181 2.06", "C161": "H166 1.08, C165 1.35, C162 1.49", "C162": "H167 1.10, H137 1.10, C161 1.49, C163 1.49", "C163": "H168 1.08, C164 1.35, C162 1.49", "C164": "H169 1.08, C163 1.35, C165 1.46", "C165": "H170 1.08, C161 1.35, C164 1.46"}, "bader_charges_e": {"N134": -1.83, "H137": 0.06, "Hf160": 2.43, "C161": -0.06, "C162": 0.0, "C163": -0.06, "C164": -0.04, "C165": -0.05}, "gap_eV": {"r²SCAN+rVV10": 2.96, "HSE06-D3(BJ)": 3.95}, "dipole_e_Å": 0.69}, {"state": "the surface after the step", "is": "a minimum", "lengths_Å": {"Hf160–N134": 2.06}, "stiff_vibrations_per_cm": [3311], "bonded_neighbours_Å": {"N134": "H140 1.03, Si86 1.72, Hf160 2.06", "Hf160": "N190 2.02, N172 2.04, N134 2.06, N181 2.06"}, "bader_charges_e": {"N134": -1.83, "Hf160": 2.43}, "gap_eV": {"r²SCAN+rVV10": 3.63, "HSE06-D3(BJ)": 4.11}, "band_edges_from_the_vacuum_eV": {"r²SCAN+rVV10": {"highest_filled": -4.31, "lowest_empty": -0.69}, "HSE06-D3(BJ)": {"highest_filled": -4.91, "lowest_empty": -0.8}}, "dipole_e_Å": 0.71}, {"state": "the leaving gas", "is": "a molecule of C₅H₆", "lengths_Å": {"H137–C162": 1.1}, "bonded_neighbours_Å": {"H137": "C162 1.10", "C161": "H166 1.08, C165 1.35, C162 1.50", "C162": "H167 1.10, H137 1.10, C161 1.50, C163 1.50", "C163": "H168 1.08, C164 1.35, C162 1.50", "C164": "H169 1.08, C163 1.35, C165 1.46", "C165": "H170 1.08, C161 1.35, C164 1.46"}, "bader_charges_e": {"H137": 0.03, "C161": -0.05, "C162": 0.02, "C163": -0.05, "C164": -0.04, "C165": -0.04}, "homo_lumo_gap_eV": {"r²SCAN+rVV10": 4.15, "HSE06-D3(BJ)": 5.0}}]}, "structures": {"about": "Positions in Å of the reacting groups and the atoms that hold them, with the vacuum along +z. The slab is periodic in its plane, so two bonded atoms may be printed a cell apart. The minima and saddles are r²SCAN+rVV10's.", "the path's start": "Si86 1.52 9.84 13.01; N134 1.98 8.93 14.48; H137 3.00 8.85 14.37; H140 1.66 7.97 14.28; Hf160 1.89 9.09 16.83; C161 4.48 7.85 15.90; C162 4.36 9.20 16.37; C163 4.97 9.25 17.65; C164 5.43 7.97 17.97; C165 5.14 7.11 16.88; H166 4.21 7.46 14.93; H167 4.22 10.07 15.73; H168 5.05 10.12 18.28; H169 5.90 7.68 18.90; H170 5.35 6.05 16.85; C171 -0.95 10.42 16.89; N172 -0.19 9.17 16.93; C173 -1.02 8.13 17.50; H174 -1.74 10.42 16.13; H175 -1.43 10.61 17.86; H176 -0.29 11.26 16.67; H177 -0.50 7.17 17.48; H178 -1.28 8.35 18.55; H179 -1.97 8.00 16.96; C180 1.20 11.05 19.07; N181 2.06 10.81 17.92; C182 3.05 11.87 17.83; H183 0.46 10.26 19.18; H184 1.80 11.10 19.99; H185 0.67 12.01 18.98; H186 3.58 12.00 18.78; H187 3.80 11.65 17.07; H188 2.58 12.84 17.59; C189 2.03 6.14 17.36; N190 2.01 7.45 17.98; C191 2.07 7.38 19.42; H192 1.18 5.52 17.67; H193 2.00 6.23 16.26; H194 2.96 5.61 17.60; H195 2.06 8.38 19.85; H196 3.00 6.88 19.74; H197 1.22 6.81 19.83", "the saddle": "Si86 1.49 9.83 13.08; N134 1.76 9.02 14.62; H137 2.90 9.15 15.39; H140 1.68 8.01 14.44; Hf160 1.17 9.43 16.70; C161 4.45 7.85 16.04; C162 3.99 9.22 16.26; C163 4.08 9.40 17.71; C164 4.50 8.23 18.28; C165 4.71 7.26 17.25; H166 4.48 7.36 15.08; H167 4.41 10.06 15.68; H168 3.92 10.34 18.23; H169 4.65 8.06 19.34; H170 4.99 6.23 17.40; C171 -1.64 10.78 16.75; N172 -0.88 9.56 16.94; C173 -1.70 8.59 17.64; H174 -2.51 10.62 16.10; H175 -2.03 11.16 17.71; H176 -1.04 11.56 16.30; H177 -1.22 7.62 17.69; H178 -1.92 8.92 18.67; H179 -2.68 8.47 17.15; C180 0.71 11.78 18.69; N181 1.43 11.28 17.54; C182 2.49 12.18 17.17; H183 -0.08 11.09 18.99; H184 1.38 11.91 19.55; H185 0.24 12.75 18.49; H186 3.18 12.38 18.01; H187 3.09 11.77 16.36; H188 2.10 13.16 16.85; C189 1.43 6.47 17.40; N190 1.28 7.81 17.89; C191 1.19 7.87 19.33; H192 0.55 5.84 17.64; H193 1.56 6.46 16.31; H194 2.32 5.98 17.83; H195 1.06 8.90 19.67; H196 2.11 7.48 19.80; H197 0.35 7.27 19.71", "the path's end": "Si86 1.52 9.81 13.05; N134 1.95 8.97 14.49; H137 5.10 7.84 17.71; H140 1.76 7.97 14.31; Hf160 1.78 9.35 16.50; C161 6.45 6.40 16.86; C162 6.09 7.40 17.90; C163 6.14 6.62 19.17; C164 6.47 5.34 18.89; C165 6.66 5.20 17.45; H166 6.48 6.62 15.80; H167 6.79 8.26 17.92; H168 5.95 7.04 20.15; H169 6.59 4.54 19.60; H170 6.92 4.28 16.95; C171 -1.02 10.62 16.88; N172 -0.16 9.48 17.14; C173 -0.82 8.51 17.98; H174 -1.99 10.31 16.49; H175 -1.20 11.20 17.80; H176 -0.58 11.29 16.13; H177 -0.19 7.65 18.17; H178 -1.10 8.94 18.96; H179 -1.75 8.15 17.52; C180 2.25 12.26 17.65; N181 2.79 11.03 17.11; C182 4.20 10.89 17.43; H183 1.17 12.31 17.49; H184 2.41 12.34 18.74; H185 2.70 13.15 17.19; H186 4.37 10.79 18.52; H187 4.62 10.01 16.94; H188 4.79 11.76 17.10; C189 2.69 6.39 17.10; N190 2.49 7.76 17.53; C191 2.55 7.90 18.97; H192 1.93 5.72 17.53; H193 2.63 6.33 16.01; H194 3.67 6.01 17.40; H195 2.37 8.94 19.27; H196 3.53 7.60 19.37; H197 1.79 7.28 19.47"}, "notes_on_the_results": {"doubts": ["The path's start lies 1.09 eV above the adsorbed complex. No path up to it was converged, so a higher saddle may lie there. Or a much easier way may start from that complex.", "The path starts where Hf160–C164 and Hf160–C165 parted already. No path up to there was converged, so a higher saddle may come first."]}, "run_times": ["search for the step's paths with the learned potential PET-MAD and D3(BJ) (197 atoms): 8,721 s on 16 vCPUs (Intel Xeon).", "first guesses at the step's saddles with the learned potential PET-MAD and D3(BJ) (197 atoms): 716 s on 16 vCPUs (Intel Xeon).", "searches for saddles and their ends with a learned potential, and not DFT, 3 runs (197 atoms): 56 to 597 s each on one shared H100.", "turning groups about their bonds, with no energies: 4 s on 4 vCPUs (AMD EPYC).", "relaxations with a learned potential, and not DFT, 2 runs (186 to 197 atoms): 43 to 57 s each on one shared H100.", "checks of the proposed structures with the learned potential PET-MAD and D3(BJ), 2 runs (197 atoms): 109 to 3,230 s each on 8 vCPUs (AMD EPYC).", "r²SCAN+rVV10 relaxation in our DFT code, with the learned potential PET-MAD choosing the steps, 12 runs (159 to 197 atoms): 35 to 196 s each on 16 vCPUs (AMD EPYC, AMD EPYC 9755).", "r²SCAN+rVV10 single point in our DFT code, with a search for lower electronic states, 15 runs (159 to 197 atoms): 53 to 316 s each on 16 vCPUs (AMD EPYC, AMD EPYC 9755, Intel Xeon).", "r²SCAN+rVV10 relaxation of a molecule in our DFT code, with the learned potential PET-MAD choosing the steps (38 atoms): 113 s on 16 vCPUs (AMD EPYC).", "r²SCAN+rVV10 single point of a molecule in our DFT code, with a search for lower electronic states (38 atoms): 42 s on 16 vCPUs (AMD EPYC).", "r²SCAN+rVV10 search for saddles and their ends in our DFT code, with the learned potential PET-MAD choosing the steps, 3 runs (197 atoms): 1,732 to 3,021 s each on 16 vCPUs (AMD EPYC).", "search for the lowest product with the learned potential PET-MAD and D3(BJ) (197 atoms): 1,478 s on 16 vCPUs (AMD EPYC).", "r²SCAN+rVV10 relaxation of a molecule in our DFT code, with the learned potential PET-MAD choosing the steps, 2 runs (11 atoms): 32 to 39 s each on 8 vCPUs (AMD EPYC).", "r²SCAN+rVV10 single point of a molecule in our DFT code, with a search for lower electronic states, 2 runs (11 atoms): 57 to 58 s each on 8 vCPUs (AMD EPYC).", "rev-vdW-DF2 single point in our DFT code, with a search for lower electronic states, 2 runs (159 to 186 atoms): 37 to 70 s each on 16 vCPUs (AMD EPYC).", "RPBE single point in our DFT code, with a search for lower electronic states, 2 runs (159 to 186 atoms): 23 to 46 s each on 16 vCPUs (AMD EPYC).", "HSE06-D3(BJ) single point in our DFT code, with a search for lower electronic states, 2 runs (159 to 186 atoms): 14 s each on one H200.", "ωB97M-V single point in our DFT code, with a search for lower electronic states, 2 runs (159 to 186 atoms): 23 to 39 s each on one H200.", "rev-vdW-DF2 single point of a molecule in our DFT code, with a search for lower electronic states (38 atoms): 29 s on 16 vCPUs (AMD EPYC).", "RPBE single point of a molecule in our DFT code, with a search for lower electronic states (38 atoms): 16 s on 16 vCPUs (AMD EPYC).", "HSE06-D3(BJ) single point of a molecule in our DFT code, with a search for lower electronic states (38 atoms): 14 s on one H200.", "ωB97M-V single point of a molecule in our DFT code, with a search for lower electronic states (38 atoms): 42 s on one H200.", "rev-vdW-DF2 single point of a molecule in our DFT code, with a search for lower electronic states (11 atoms): 22 s on 8 vCPUs (AMD EPYC).", "RPBE single point of a molecule in our DFT code, with a search for lower electronic states (11 atoms): 12 s on 8 vCPUs (AMD EPYC).", "HSE06-D3(BJ) single point of a molecule in our DFT code, with a search for lower electronic states (11 atoms): 38 s on 8 vCPUs (AMD EPYC).", "ωB97M-V single point of a molecule in our DFT code, with a search for lower electronic states (11 atoms): 82 s on 8 vCPUs (AMD EPYC).", "rev-vdW-DF2 single points on 5 structures in our DFT code, with a search for lower electronic states (197 atoms): 613 s on 16 vCPUs (AMD EPYC 9755).", "RPBE single points on 5 structures in our DFT code, with a search for lower electronic states (197 atoms): 433 s on 16 vCPUs (AMD EPYC 9755).", "HSE06-D3(BJ) single points on 5 structures in our DFT code, with a search for lower electronic states (197 atoms): 1,946 s on 16 vCPUs (AMD EPYC 9755).", "ωB97M-V single points on 5 structures in our DFT code, with a search for lower electronic states (197 atoms): 10,080 s on 16 vCPUs (AMD EPYC 9755).", "r²SCAN+rVV10 force constants by finite differences in our DFT code, 7 runs (38 to 197 atoms): 209 to 2,048 s each on 16 vCPUs (AMD EPYC, AMD EPYC 9755).", "r²SCAN+rVV10 force constants by finite differences in our DFT code (11 atoms): 246 s on 8 vCPUs (AMD EPYC).", "search for paths from the adsorbed complex with the learned potential PET-MAD and D3(BJ) (197 atoms): 8,189 s on 8 vCPUs (AMD EPYC 9755)."]}